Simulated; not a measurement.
{"series": "On surfaces of ZrF₄, a metal atom takes 3 C₂H₅ in exchange for the surface's halide", "what_changes": "the face or the site", "about": "These values are gathered from the members' own records, and the series may have further members that aren't given here. A pair of members is compared in the methods that have both. The methods disagree on it if two put it in opposite orders, each by more than any stated margin, and it's otherwise too close to tell if one is within that margin. Signs are counted likewise. A percentage is null where the mean size is within the margin. Agreement between methods doesn't show that they're right.", "quantities": [{"quantity": "the energy to take up the last ligand from its acid, in eV", "methods_and_checks": ["A model of a step in thermal atomic layer etching. Materials and reagents are varied systematically, so this pair needn't be a known or workable etch. Each value is the energy of its equation's right side less the left, so a large positive one is a very unfavourable step. What isn't in square brackets is a gas. Each gas is the one written molecule, though some would condense or form dimers, as those of Al and Ga do strongly. Plane-wave PAW DFT, with no zero-point terms. Learned potentials proposed the structures, r²SCAN+rVV10 converged them, and any other method is a single point on those. RPBE has no dispersion term, so can put a state that dispersion binds, as it does a large adsorbed molecule, far too high. This sort missed our check against the temperatures at which chlorosilanes and TiCl₄ begin to etch fluoride powders, which tests only an order. Over 17 cases, the energy of an atom's whole removal from one flat face in r²SCAN+rVV10 put 28 of 38 like pairs (74%) in the measured order, where the mark was 75% and chance gives 50%. Those cases rest on seven slabs, and no other ligand or sort of surface was tested. With two or more ligands on the atom, one search alone can miss a far lower form. "], "members": [{"member": "amorphous ZrF₄", "note": "[Zr with 2 C₂H₅] + C₂H₆ → [Zr with 3 C₂H₅] + HF. With 2 C₂H₅, a form with a ligand on a neighbouring atom may lie lower. With 3 C₂H₅, a form with a ligand on a neighbouring atom may lie lower. Its own record lists a doubt.", "r²SCAN+rVV10": 2.84, "HSE06-D3(BJ)": 2.73, "rev-vdW-DF2": 2.79, "RPBE": 3.44, "ωB97M-V": 2.85}, {"member": "β-ZrF₄(-111)", "note": "[Zr with 2 C₂H₅] + C₂H₆ → [Zr with 3 C₂H₅] + HF. With 2 C₂H₅, a form with a ligand on a neighbouring atom may lie lower. With 3 C₂H₅, a form with a ligand on a neighbouring atom may lie lower.", "r²SCAN+rVV10": 2.94, "HSE06-D3(BJ)": 2.86, "rev-vdW-DF2": 2.89, "ωB97M-V": 2.87}, {"member": "β-ZrF₄(100)", "note": "[Zr with 2 C₂H₅] + C₂H₆ → [Zr with 3 C₂H₅] + HF. With 2 C₂H₅, a form with a ligand on a neighbouring atom may lie lower. With 3 C₂H₅, a form with a ligand on a neighbouring atom may lie lower.", "r²SCAN+rVV10": 3.25, "HSE06-D3(BJ)": 3.07, "rev-vdW-DF2": 3.12, "ωB97M-V": 3.2}, {"member": "β-ZrF₄(100) with one added ZrF₄ unit", "note": "[Zr with 2 C₂H₅] + C₂H₆ → [Zr with 3 C₂H₅] + HF. It starts from a rebuilt surface, 0.06 eV below the prepared one in r²SCAN+rVV10, in which the Zr atom has 6 F as neighbours. HSE06-D3(BJ), rev-vdW-DF2 and above all RPBE put the prepared surface below the rebuilt one, which shifts their values wherever only one side is rebuilt. With 2 C₂H₅, a form with a ligand on a neighbouring atom may lie lower. With 3 C₂H₅, a form with a ligand on a neighbouring atom may lie lower. With 3 C₂H₅, a ligand is mainly bonded to a neighbouring Zr atom.", "r²SCAN+rVV10": 2.68, "HSE06-D3(BJ)": 2.47, "rev-vdW-DF2": 2.58, "ωB97M-V": 2.66}]}, {"quantity": "the energy for the atom to leave with its ligands, in eV", "methods_and_checks": ["A model of a step in thermal atomic layer etching. Materials and reagents are varied systematically, so this pair needn't be a known or workable etch. Each value is the energy of its equation's right side less the left, so a large positive one is a very unfavourable step. What isn't in square brackets is a gas. Each gas is the one written molecule, though some would condense or form dimers, as those of Al and Ga do strongly. Plane-wave PAW DFT, with no zero-point terms. Learned potentials proposed the structures, r²SCAN+rVV10 converged them, and any other method is a single point on those. RPBE has no dispersion term, so can put a state that dispersion binds, as it does a large adsorbed molecule, far too high. This sort missed our check against the temperatures at which chlorosilanes and TiCl₄ begin to etch fluoride powders, which tests only an order. Over 17 cases, the energy of an atom's whole removal from one flat face in r²SCAN+rVV10 put 28 of 38 like pairs (74%) in the measured order, where the mark was 75% and chance gives 50%. Those cases rest on seven slabs, and no other ligand or sort of surface was tested. With two or more ligands on the atom, one search alone can miss a far lower form. "], "members": [{"member": "amorphous ZrF₄", "note": "[Zr with 3 C₂H₅] → [vacancy] + ZrF(C₂H₅)₃. With 3 C₂H₅, a form with a ligand on a neighbouring atom may lie lower. Its own record lists a doubt.", "r²SCAN+rVV10": 2.78, "HSE06-D3(BJ)": 2.72, "rev-vdW-DF2": 2.28, "ωB97M-V": 2.75}, {"member": "β-ZrF₄(-111)", "note": "[Zr with 3 C₂H₅] → [vacancy] + ZrF(C₂H₅)₃. With 3 C₂H₅, a form with a ligand on a neighbouring atom may lie lower.", "r²SCAN+rVV10": 2.26, "HSE06-D3(BJ)": 2.03, "rev-vdW-DF2": 1.55, "ωB97M-V": 2.23}, {"member": "β-ZrF₄(100)", "note": "[Zr with 3 C₂H₅] → [vacancy] + ZrF(C₂H₅)₃. With 3 C₂H₅, a form with a ligand on a neighbouring atom may lie lower.", "HSE06-D3(BJ)": 2.62, "rev-vdW-DF2": 1.99, "ωB97M-V": 3.0}, {"member": "β-ZrF₄(100) with one added ZrF₄ unit", "note": "[Zr with 3 C₂H₅] → [vacancy] + ZrF(C₂H₅)₃. It starts from a rebuilt surface, 0.06 eV below the prepared one in r²SCAN+rVV10, in which the Zr atom has 6 F as neighbours. HSE06-D3(BJ), rev-vdW-DF2 and above all RPBE put the prepared surface below the rebuilt one, which shifts their values wherever only one side is rebuilt. With 3 C₂H₅, a form with a ligand on a neighbouring atom may lie lower. With 3 C₂H₅, a ligand is mainly bonded to a neighbouring Zr atom.", "r²SCAN+rVV10": 2.56, "HSE06-D3(BJ)": 2.29, "rev-vdW-DF2": 1.86, "ωB97M-V": 2.55}]}, {"quantity": "the energy of the whole removal from this site, in eV", "methods_and_checks": ["A model of a step in thermal atomic layer etching. Materials and reagents are varied systematically, so this pair needn't be a known or workable etch. Each value is the energy of its equation's right side less the left, so a large positive one is a very unfavourable step. What isn't in square brackets is a gas. Each gas is the one written molecule, though some would condense or form dimers, as those of Al and Ga do strongly. Plane-wave PAW DFT, with no zero-point terms. Learned potentials proposed the structures, r²SCAN+rVV10 converged them, and any other method is a single point on those. RPBE has no dispersion term, so can put a state that dispersion binds, as it does a large adsorbed molecule, far too high. This sort missed our check against the temperatures at which chlorosilanes and TiCl₄ begin to etch fluoride powders, which tests only an order. Over 17 cases, the energy of an atom's whole removal from one flat face in r²SCAN+rVV10 put 28 of 38 like pairs (74%) in the measured order, where the mark was 75% and chance gives 50%. Those cases rest on seven slabs, and no other ligand or sort of surface was tested. With two or more ligands on the atom, one search alone can miss a far lower form. "], "members": [{"member": "amorphous ZrF₄", "note": "[surface] + 3 C₂H₆ → [vacancy] + ZrF(C₂H₅)₃ + 3 HF. Its own record lists a doubt.", "r²SCAN+rVV10": 10.57, "HSE06-D3(BJ)": 10.01, "rev-vdW-DF2": 9.85, "RPBE": 9.01, "ωB97M-V": 10.49}, {"member": "β-ZrF₄(-111)", "note": "[surface] + 3 C₂H₆ → [vacancy] + ZrF(C₂H₅)₃ + 3 HF.", "r²SCAN+rVV10": 10.34, "HSE06-D3(BJ)": 9.7, "rev-vdW-DF2": 9.48, "RPBE": 8.2, "ωB97M-V": 10.26}, {"member": "β-ZrF₄(100)", "note": "[surface] + 3 C₂H₆ → [vacancy] + ZrF(C₂H₅)₃ + 3 HF.", "r²SCAN+rVV10": 11.05, "HSE06-D3(BJ)": 10.38, "rev-vdW-DF2": 10.02, "RPBE": 8.33, "ωB97M-V": 11.01}, {"member": "β-ZrF₄(100) with one added ZrF₄ unit", "note": "[surface] + 3 C₂H₆ → [vacancy] + ZrF(C₂H₅)₃ + 3 HF. It starts from a rebuilt surface, 0.06 eV below the prepared one in r²SCAN+rVV10, in which the Zr atom has 6 F as neighbours. HSE06-D3(BJ), rev-vdW-DF2 and above all RPBE put the prepared surface below the rebuilt one, which shifts their values wherever only one side is rebuilt.", "r²SCAN+rVV10": 9.7, "HSE06-D3(BJ)": 8.82, "rev-vdW-DF2": 8.67, "RPBE": 6.81, "ωB97M-V": 9.64}], "agreement": {"margin": 0.03, "all methods but RPBE": {"on_each_member's_sign": {"agree": 4, "disagree": 0}, "on_each_pair's_order": {"agree": 6, "disagree": 0}}, "all methods": {"on_each_member's_sign": {"agree": 4, "disagree": 0}, "on_each_pair's_order": {"agree": 5, "disagree": 1}}, "HSE06-D3(BJ) against r²SCAN+rVV10": {"on_each_member's_sign": {"agree": 4, "disagree": 0}, "on_each_pair's_order": {"agree": 6, "disagree": 0}, "mean_difference": -0.688, "mean_absolute_difference_as_percent_of_the_mean_size": 6.6, "mean_absolute_difference_in_changes_between_members_as_percent_of_their_mean_size": 23.1}, "rev-vdW-DF2 against r²SCAN+rVV10": {"on_each_member's_sign": {"agree": 4, "disagree": 0}, "on_each_pair's_order": {"agree": 6, "disagree": 0}, "mean_difference": -0.91, "mean_absolute_difference_as_percent_of_the_mean_size": 8.7, "mean_absolute_difference_in_changes_between_members_as_percent_of_their_mean_size": 25.7}, "ωB97M-V against r²SCAN+rVV10": {"on_each_member's_sign": {"agree": 4, "disagree": 0}, "on_each_pair's_order": {"agree": 6, "disagree": 0}, "mean_difference": -0.065, "mean_absolute_difference_as_percent_of_the_mean_size": 0.6}, "RPBE against r²SCAN+rVV10": {"on_each_member's_sign": {"agree": 4, "disagree": 0}, "on_each_pair's_order": {"agree": 5, "disagree": 1}, "mean_difference": -2.33, "mean_absolute_difference_as_percent_of_the_mean_size": 22.3, "mean_absolute_difference_in_changes_between_members_as_percent_of_their_mean_size": 106.8}}}, {"quantity": "the energy to take up the last ligand from another reagent, in eV", "methods_and_checks": ["A model of a step in thermal atomic layer etching. Materials and reagents are varied systematically, so this pair needn't be a known or workable etch. Each value is the energy of its equation's right side less the left, so a large positive one is a very unfavourable step. What isn't in square brackets is a gas. Each gas is the one written molecule, though some would condense or form dimers, as those of Al and Ga do strongly. Plane-wave PAW DFT, with no zero-point terms. Learned potentials proposed the structures, r²SCAN+rVV10 converged them, and any other method is a single point on those. RPBE has no dispersion term, so can put a state that dispersion binds, as it does a large adsorbed molecule, far too high. This sort missed our check against the temperatures at which chlorosilanes and TiCl₄ begin to etch fluoride powders, which tests only an order. Over 17 cases, the energy of an atom's whole removal from one flat face in r²SCAN+rVV10 put 28 of 38 like pairs (74%) in the measured order, where the mark was 75% and chance gives 50%. Those cases rest on seven slabs, and no other ligand or sort of surface was tested. With two or more ligands on the atom, one search alone can miss a far lower form. "], "members": [{"member": "amorphous ZrF₄", "note": "[Zr with 2 C₂H₅] + Zn(C₂H₅)₂ → [Zr with 3 C₂H₅] + ZnF(C₂H₅). With 2 C₂H₅, a form with a ligand on a neighbouring atom may lie lower. With 3 C₂H₅, a form with a ligand on a neighbouring atom may lie lower. Its own record lists a doubt.", "r²SCAN+rVV10": 1.52, "HSE06-D3(BJ)": 1.51, "rev-vdW-DF2": 1.53, "RPBE": 2.16, "ωB97M-V": 1.59}, {"member": "β-ZrF₄(-111)", "note": "[Zr with 2 C₂H₅] + Zn(C₂H₅)₂ → [Zr with 3 C₂H₅] + ZnF(C₂H₅). With 2 C₂H₅, a form with a ligand on a neighbouring atom may lie lower. With 3 C₂H₅, a form with a ligand on a neighbouring atom may lie lower.", "r²SCAN+rVV10": 1.62, "HSE06-D3(BJ)": 1.65, "ωB97M-V": 1.61}, {"member": "β-ZrF₄(100)", "note": "[Zr with 2 C₂H₅] + Zn(C₂H₅)₂ → [Zr with 3 C₂H₅] + ZnF(C₂H₅). With 2 C₂H₅, a form with a ligand on a neighbouring atom may lie lower. With 3 C₂H₅, a form with a ligand on a neighbouring atom may lie lower.", "r²SCAN+rVV10": 1.93, "HSE06-D3(BJ)": 1.85, "rev-vdW-DF2": 1.86, "ωB97M-V": 1.94}, {"member": "β-ZrF₄(100) with one added ZrF₄ unit", "note": "[Zr with 2 C₂H₅] + Zn(C₂H₅)₂ → [Zr with 3 C₂H₅] + ZnF(C₂H₅). It starts from a rebuilt surface, 0.06 eV below the prepared one in r²SCAN+rVV10, in which the Zr atom has 6 F as neighbours. HSE06-D3(BJ), rev-vdW-DF2 and above all RPBE put the prepared surface below the rebuilt one, which shifts their values wherever only one side is rebuilt. With 2 C₂H₅, a form with a ligand on a neighbouring atom may lie lower. With 3 C₂H₅, a form with a ligand on a neighbouring atom may lie lower. With 3 C₂H₅, a ligand is mainly bonded to a neighbouring Zr atom.", "r²SCAN+rVV10": 1.36, "HSE06-D3(BJ)": 1.25, "rev-vdW-DF2": 1.31, "ωB97M-V": 1.4}]}, {"quantity": "the energy of the whole removal from this site by that reagent, in eV", "methods_and_checks": ["A model of a step in thermal atomic layer etching. Materials and reagents are varied systematically, so this pair needn't be a known or workable etch. Each value is the energy of its equation's right side less the left, so a large positive one is a very unfavourable step. What isn't in square brackets is a gas. Each gas is the one written molecule, though some would condense or form dimers, as those of Al and Ga do strongly. Plane-wave PAW DFT, with no zero-point terms. Learned potentials proposed the structures, r²SCAN+rVV10 converged them, and any other method is a single point on those. RPBE has no dispersion term, so can put a state that dispersion binds, as it does a large adsorbed molecule, far too high. This sort missed our check against the temperatures at which chlorosilanes and TiCl₄ begin to etch fluoride powders, which tests only an order. Over 17 cases, the energy of an atom's whole removal from one flat face in r²SCAN+rVV10 put 28 of 38 like pairs (74%) in the measured order, where the mark was 75% and chance gives 50%. Those cases rest on seven slabs, and no other ligand or sort of surface was tested. With two or more ligands on the atom, one search alone can miss a far lower form. "], "members": [{"member": "amorphous ZrF₄", "note": "[surface] + 3 Zn(C₂H₅)₂ → [vacancy] + ZrF(C₂H₅)₃ + 3 ZnF(C₂H₅). Its own record lists a doubt.", "r²SCAN+rVV10": 6.62, "HSE06-D3(BJ)": 6.36, "rev-vdW-DF2": 6.05, "ωB97M-V": 6.71}, {"member": "β-ZrF₄(-111)", "note": "[surface] + 3 Zn(C₂H₅)₂ → [vacancy] + ZrF(C₂H₅)₃ + 3 ZnF(C₂H₅).", "r²SCAN+rVV10": 6.39, "HSE06-D3(BJ)": 6.04, "rev-vdW-DF2": 5.68, "RPBE": 4.35, "ωB97M-V": 6.48}, {"member": "β-ZrF₄(100)", "note": "[surface] + 3 Zn(C₂H₅)₂ → [vacancy] + ZrF(C₂H₅)₃ + 3 ZnF(C₂H₅).", "r²SCAN+rVV10": 7.09, "HSE06-D3(BJ)": 6.73, "rev-vdW-DF2": 6.22, "RPBE": 4.48, "ωB97M-V": 7.22}, {"member": "β-ZrF₄(100) with one added ZrF₄ unit", "note": "[surface] + 3 Zn(C₂H₅)₂ → [vacancy] + ZrF(C₂H₅)₃ + 3 ZnF(C₂H₅). It starts from a rebuilt surface, 0.06 eV below the prepared one in r²SCAN+rVV10, in which the Zr atom has 6 F as neighbours. HSE06-D3(BJ), rev-vdW-DF2 and above all RPBE put the prepared surface below the rebuilt one, which shifts their values wherever only one side is rebuilt.", "r²SCAN+rVV10": 5.74, "HSE06-D3(BJ)": 5.16, "rev-vdW-DF2": 4.87, "ωB97M-V": 5.85}]}]}